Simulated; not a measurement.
{"series": "The B–Rh system: Hall coefficients", "what_changes": "the structure, and the share of Rh where the formulas differ", "about": "These values are gathered from the members' own records, and the series may have further members that aren't given here. A pair of members is compared in the methods that have both. The methods disagree on it if two put it in opposite orders, each by more than any stated margin, and it's otherwise too close to tell if one is within that margin. Signs are counted likewise. A percentage is null where the mean size is within the margin. Agreement between methods doesn't show that they're right.", "quantities": [{"quantity": "the mean weak-field Hall coefficient at 295 K, for equal mean free paths, in 1e-10 m³/C", "methods_and_checks": ["Plane-wave PAW DFT, on perfect crystals at zero pressure, some of which may really be disordered, or stable only at another pressure or temperature. The main method is r²SCAN. Every method takes the main one's 0 K lattice. The transport is semiclassical, and the scattering isn't calculated: all states are assumed to have equal paths. The mean is a third of the Hall tensor's trace, and is negative for electrons. Our Hall coefficients missed their lab check, which was fixed beforehand for equal paths. In 15 nonmagnetic compounds at room temperature, two of them silicides and none an aluminide, the main method's differed from the measured ones by a median 59%, with one sign wrong, and 5 of 14 elements' signs were wrong too. For equal times the compounds' differed by 57%, with no sign wrong. With the phonons' own scattering they differed by 39%, with no sign wrong, in the 14 that gave a value. Most of the measurements are of films or were read off figures, and three doubtful ones were left out. Other studies of three of our worst misses, which we looked for only afterwards, differ from those used by up to tenfold and lie nearer to ours, so these figures may overstate our errors up to twofold."], "members": [{"member": "RhB (P6_3/mmc)", "note": "For a field along at least one axis, the Hall coefficient's sign depends on the scattering. In r²SCAN its bands' parts of the mean Hall coefficient for equal paths nearly cancel, so unequal scattering could change even its sign.", "r²SCAN": 1.15, "PBEsol": 1.08, "LAK": 1.14, "HSE06": 1.22, "r²SCAN with spin–orbit coupling": 1.15}, {"member": "Rh5B4 (P6_3/mmc)", "note": "In HSE06 the program warned of a possible lower state, with a gap or unpaired spins, though true metals can get that warning too. None was searched for. For a field along at least one axis, the Hall coefficient's sign depends on the scattering.", "r²SCAN": 2.37, "PBEsol": 2.3, "LAK": 2.54, "HSE06": 2.63, "r²SCAN with spin–orbit coupling": 2.46}, {"member": "Rh2B (Pnma)", "note": "In HSE06 the program warned of a possible lower state, with a gap or unpaired spins, though true metals can get that warning too. None was searched for. For a field along at least one axis, the Hall coefficient's sign depends on the scattering. In r²SCAN its bands' parts of the mean Hall coefficient for equal paths nearly cancel, so unequal scattering could change even its sign.", "r²SCAN": -0.346, "PBEsol": -0.152, "LAK": -0.529, "HSE06": -1.24, "r²SCAN with spin–orbit coupling": -0.728}, {"member": "Rh7B3 (P6_3mc)", "note": "In HSE06 the program warned of a possible lower state, with a gap or unpaired spins, though true metals can get that warning too. None was searched for. In r²SCAN its bands' parts of the mean Hall coefficient for equal paths nearly cancel, so unequal scattering could change even its sign. ", "r²SCAN": 0.724, "PBEsol": 0.721, "LAK": 0.931, "HSE06": 0.305, "r²SCAN with spin–orbit coupling": 1.05}], "agreement": {"margin": 0.05, "all methods": {"on_each_member's_sign": {"agree": 4, "disagree": 0}, "on_each_pair's_order": {"agree": 6, "disagree": 0}}, "PBEsol against r²SCAN": {"on_each_member's_sign": {"agree": 4, "disagree": 0}, "on_each_pair's_order": {"agree": 6, "disagree": 0}, "mean_difference": 0.0127, "mean_absolute_difference_as_percent_of_the_mean_size": 7.3, "mean_absolute_difference_in_changes_between_members_as_percent_of_their_mean_size": 10.0}, "LAK against r²SCAN": {"on_each_member's_sign": {"agree": 4, "disagree": 0}, "on_each_pair's_order": {"agree": 6, "disagree": 0}, "mean_difference": 0.046, "mean_absolute_difference_as_percent_of_the_mean_size": 12.4, "mean_absolute_difference_in_changes_between_members_as_percent_of_their_mean_size": 15.7}, "HSE06 against r²SCAN": {"on_each_member's_sign": {"agree": 4, "disagree": 0}, "on_each_pair's_order": {"agree": 6, "disagree": 0}, "mean_difference": -0.246, "mean_absolute_difference_as_percent_of_the_mean_size": 35.8, "mean_absolute_difference_in_changes_between_members_as_percent_of_their_mean_size": 46.1}, "r²SCAN with spin–orbit coupling against r²SCAN": {"on_each_member's_sign": {"agree": 4, "disagree": 0}, "on_each_pair's_order": {"agree": 6, "disagree": 0}, "mean_difference": 0.0085, "mean_absolute_difference_as_percent_of_the_mean_size": 17.4, "mean_absolute_difference_in_changes_between_members_as_percent_of_their_mean_size": 25.8}}}, {"quantity": "the mean weak-field Hall coefficient at 295 K, for equal relaxation times, in 1e-10 m³/C", "methods_and_checks": ["Plane-wave PAW DFT, on perfect crystals at zero pressure, some of which may really be disordered, or stable only at another pressure or temperature. The main method is r²SCAN. Every method takes the main one's 0 K lattice. The transport is semiclassical, and the scattering isn't calculated: all states are assumed to have equal times. The mean is a third of the Hall tensor's trace, and is negative for electrons. Our Hall coefficients missed their lab check, which was fixed beforehand for equal paths. In 15 nonmagnetic compounds at room temperature, two of them silicides and none an aluminide, the main method's differed from the measured ones by a median 59%, with one sign wrong, and 5 of 14 elements' signs were wrong too. For equal times the compounds' differed by 57%, with no sign wrong. With the phonons' own scattering they differed by 39%, with no sign wrong, in the 14 that gave a value. Most of the measurements are of films or were read off figures, and three doubtful ones were left out. Other studies of three of our worst misses, which we looked for only afterwards, differ from those used by up to tenfold and lie nearer to ours, so these figures may overstate our errors up to twofold."], "members": [{"member": "RhB (P6_3/mmc)", "note": "For a field along at least one axis, the Hall coefficient's sign depends on the scattering. In r²SCAN its bands' parts of the mean Hall coefficient for equal paths nearly cancel, so unequal scattering could change even its sign.", "r²SCAN": 2.29, "PBEsol": 2.05, "LAK": 2.62, "HSE06": 2.81, "r²SCAN with spin–orbit coupling": 2.27}, {"member": "Rh5B4 (P6_3/mmc)", "note": "In HSE06 the program warned of a possible lower state, with a gap or unpaired spins, though true metals can get that warning too. None was searched for. For a field along at least one axis, the Hall coefficient's sign depends on the scattering.", "r²SCAN": 2.91, "PBEsol": 2.9, "LAK": 2.85, "HSE06": 3.0, "r²SCAN with spin–orbit coupling": 3.22}, {"member": "Rh2B (Pnma)", "note": "In HSE06 the program warned of a possible lower state, with a gap or unpaired spins, though true metals can get that warning too. None was searched for. For a field along at least one axis, the Hall coefficient's sign depends on the scattering. In r²SCAN its bands' parts of the mean Hall coefficient for equal paths nearly cancel, so unequal scattering could change even its sign.", "r²SCAN": -0.317, "PBEsol": 0.249, "LAK": -0.782, "HSE06": -0.943, "r²SCAN with spin–orbit coupling": -0.661}, {"member": "Rh7B3 (P6_3mc)", "note": "In HSE06 the program warned of a possible lower state, with a gap or unpaired spins, though true metals can get that warning too. None was searched for. In r²SCAN its bands' parts of the mean Hall coefficient for equal paths nearly cancel, so unequal scattering could change even its sign. ", "r²SCAN": 0.363, "PBEsol": 0.38, "LAK": 2.63, "HSE06": 0.402, "r²SCAN with spin–orbit coupling": 0.833}], "agreement": {"margin": 0.05, "all methods": {"on_each_member's_sign": {"agree": 3, "disagree": 1}, "on_each_pair's_order": {"agree": 5, "disagree": 0, "too_close_to_tell": 1}}, "PBEsol against r²SCAN": {"on_each_member's_sign": {"agree": 3, "disagree": 1}, "on_each_pair's_order": {"agree": 6, "disagree": 0}, "mean_difference": 0.0832, "mean_absolute_difference_as_percent_of_the_mean_size": 14.2, "mean_absolute_difference_in_changes_between_members_as_percent_of_their_mean_size": 21.1}, "LAK against r²SCAN": {"on_each_member's_sign": {"agree": 4, "disagree": 0}, "on_each_pair's_order": {"agree": 5, "disagree": 0, "too_close_to_tell": 1}, "mean_difference": 0.518, "mean_absolute_difference_as_percent_of_the_mean_size": 53.1, "mean_absolute_difference_in_changes_between_members_as_percent_of_their_mean_size": 74.0}, "HSE06 against r²SCAN": {"on_each_member's_sign": {"agree": 4, "disagree": 0}, "on_each_pair's_order": {"agree": 6, "disagree": 0}, "mean_difference": 0.00575, "mean_absolute_difference_as_percent_of_the_mean_size": 21.7, "mean_absolute_difference_in_changes_between_members_as_percent_of_their_mean_size": 30.1}, "r²SCAN with spin–orbit coupling against r²SCAN": {"on_each_member's_sign": {"agree": 4, "disagree": 0}, "on_each_pair's_order": {"agree": 6, "disagree": 0}, "mean_difference": 0.104, "mean_absolute_difference_as_percent_of_the_mean_size": 19.5, "mean_absolute_difference_in_changes_between_members_as_percent_of_their_mean_size": 23.9}}}, {"quantity": "the transverse magnetoresistance at 295 K, in 10 T and for a path of 10 nm, in %", "methods_and_checks": ["Plane-wave PAW DFT, on perfect crystals at zero pressure, some of which may really be disordered, or stable only at another pressure or temperature. The main method is r²SCAN. Every method takes the main one's 0 K lattice. The transport is semiclassical, and the scattering isn't calculated: all states are assumed to have equal paths. It's a mean over three axes at right angles, and has no lab check."], "members": [{"member": "RhB (P6_3/mmc)", "r²SCAN": 0.42, "PBEsol": 0.42, "LAK": 0.44, "HSE06": 0.44, "r²SCAN with spin–orbit coupling": 0.42}, {"member": "Rh5B4 (P6_3/mmc)", "note": "In HSE06 the program warned of a possible lower state, with a gap or unpaired spins, though true metals can get that warning too. None was searched for.", "r²SCAN": 2.4, "PBEsol": 2.4, "LAK": 2.4, "HSE06": 2.5, "r²SCAN with spin–orbit coupling": 3.1}, {"member": "Rh2B (Pnma)", "note": "In HSE06 the program warned of a possible lower state, with a gap or unpaired spins, though true metals can get that warning too. None was searched for.", "r²SCAN": 2.6, "PBEsol": 2.7, "LAK": 2.6, "HSE06": 2.2, "r²SCAN with spin–orbit coupling": 2.6}, {"member": "Rh7B3 (P6_3mc)", "note": "In HSE06 the program warned of a possible lower state, with a gap or unpaired spins, though true metals can get that warning too. None was searched for.", "r²SCAN": 3.8, "PBEsol": 3.6, "LAK": 3.7, "HSE06": 4.0, "r²SCAN with spin–orbit coupling": 4.3}], "agreement": {"margin": 0.01, "all methods": {"on_each_member's_sign": {"agree": 4, "disagree": 0}, "on_each_pair's_order": {"agree": 5, "disagree": 1}}, "PBEsol against r²SCAN": {"on_each_member's_sign": {"agree": 4, "disagree": 0}, "on_each_pair's_order": {"agree": 6, "disagree": 0}, "mean_difference": -0.025, "mean_absolute_difference_as_percent_of_the_mean_size": 3.3, "mean_absolute_difference_in_changes_between_members_as_percent_of_their_mean_size": 8.7}, "LAK against r²SCAN": {"on_each_member's_sign": {"agree": 4, "disagree": 0}, "on_each_pair's_order": {"agree": 6, "disagree": 0}, "mean_difference": -0.02, "mean_absolute_difference_as_percent_of_the_mean_size": 1.3, "mean_absolute_difference_in_changes_between_members_as_percent_of_their_mean_size": 3.5}, "HSE06 against r²SCAN": {"on_each_member's_sign": {"agree": 4, "disagree": 0}, "on_each_pair's_order": {"agree": 5, "disagree": 1}, "mean_difference": -0.02, "mean_absolute_difference_as_percent_of_the_mean_size": 7.8, "mean_absolute_difference_in_changes_between_members_as_percent_of_their_mean_size": 18.2}, "r²SCAN with spin–orbit coupling against r²SCAN": {"on_each_member's_sign": {"agree": 4, "disagree": 0}, "on_each_pair's_order": {"agree": 5, "disagree": 1}, "mean_difference": 0.3, "mean_absolute_difference_as_percent_of_the_mean_size": 13.0, "mean_absolute_difference_in_changes_between_members_as_percent_of_their_mean_size": 25.1}}}]}